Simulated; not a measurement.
{"conductor": "TiSi2 (C54)", "space_group": "Fddd (70)", "shape": "a free-standing (111) film with both faces ending in Si that, as cut, lies 0.28 Å above the next layer, of Si", "atoms_in_the_bare_cut's_repeat": "Ti2Si6", "nominal_thickness_nm_at_r²SCAN's_lattice": 0.5, "series": ["The (111) films of TiSi2 (C54) with both faces ending in Si that, as cut, lies 0.28 Å above the next layer, of Si"], "about": "The ballistic conductance counts the channels that are open along the current, with the atoms at rest. It's the most that this perfect periodic structure could pass, with ideal contacts, and isn't a resistivity: a real line conducts far less once it's longer than a mean free path, and roughness can scatter its surface's states most.", "method": "Plane-wave PAW DFT in VASP, in r²SCAN, PBEsol and RPBE, at 450 eV, with the datasets Si and Ti_pv, about 15 Å of vacuum and no dipole correction. The structure is r²SCAN's, and in PBEsol and RPBE it's scaled evenly to that method's own bulk volume, without being relaxed again. The self-consistent run, which gives the work function, has a Gaussian smearing of 0.06 eV, and k-points that span 60 Å or more. In its fixed potential we took the bands and their slopes at 1354 k-points in r²SCAN, on a mesh that is 3 times as fine near the Fermi level. Our own script then continued each level linearly across its cell of that mesh, found the chemical potential at 300 K, and averaged the number of open channels over the electrons' energies. The bulk's values are calculated likewise, along the same direction. The nominal thickness is that of a layer that holds the conductor's atoms at the bulk's mean volume for an atom. The excess energy is at 0 K, over as much of the bulk crystal as its atoms make, with the rest as diamond Si. That is a lower bound, as the conductor may form a richer compound before it can stand beside that element. 1 fΩ m² is 10⁻¹⁵ Ω m², and one quantum is 77.5 µS.", "structure_found_by": "It's a flat cut through the crystal. It keeps r²SCAN's bulk lattice along its plane, in the shortest repeat. PBEsol relaxed all its atoms, both as cut and from a shaken start with no symmetry. The shaken one ended no lower, to within 5 meV, so r²SCAN then relaxed the other. Longer repeats and other packings weren't searched, so it needn't be the lowest form, and a real film might reconstruct or break up. r²SCAN's relaxation has 0.1 eV of smearing, and k-points that span 40 Å or more. With those it also tried a start with parallel moments and one with mixed signs. No moment of 0.1 μB stayed that lowers the cell by 3 meV, so the final runs start with no spin.", "tests": "Our sums gave free electrons' exact conductance within 1% in one, two and three dimensions, but they can miscount at a node or a small gap, usually upwards, unless the mesh there is very fine. Several metals' bulk conductances are within about 1% of those that a second code, our DFT code, gave by another method, and CoSi's and CuAl2's within 3%. A finer mesh moved most tested bulks' by at most about 1%. In seven films, of Cu, Ru, Mo, NiAl, MoP, CoSi and NbAs, a cutoff of 600 eV, 5 Å more vacuum, denser k-points or a finer mesh for the bands moved r²SCAN's conductance by at most 1.1%, its excess energy by 0.4% and its work function by 0.03 eV (0.7%). ", "lab_check": "The conductance hasn't been checked against measurements. The work functions missed our check, on 24 clean faces of ten elements, in films of 1.5 nm or more, against Derry, Kern and Worth's recommended values (as arXiv:1902.07811 quotes them). On average r²SCAN's were 0.28 eV (5.9%) off, PBEsol's 0.20 eV (4.2%) and RPBE's 0.41 eV (8.7%), mostly too low, where our mark was 5%. Their changes between faces were 38 to 43% off, against a mark of 35%, though about 89% had the right sign.", "doubts": ["Some of these results are doubtful; see the notes after them."], "results": {"r²SCAN": {"ballistic_conductance_along": {"[1-10]": {"in_quanta_of_2e2_over_h_per_nm_of_width": 2.18, "per_area_of_the_cross_section_per_fOhm_m2": 0.341, "the_bulk's_per_fOhm_m2": 0.622, "over_the_bulk's": 0.549, "quanta_with_the_chemical_potential_shifted_by_eV": {"-0.2": 2.22, "-0.1": 2.38, "+0.1": 1.89, "+0.2": 1.65}, "conductivity_over_the_bulk's_if_all_states_had_one_lifetime": 0.281}, "[10-1]": {"in_quanta_of_2e2_over_h_per_nm_of_width": 3.42, "per_area_of_the_cross_section_per_fOhm_m2": 0.534, "the_bulk's_per_fOhm_m2": 0.583, "over_the_bulk's": 0.916, "quanta_with_the_chemical_potential_shifted_by_eV": {"-0.2": 3.31, "-0.1": 3.34, "+0.1": 3.02, "+0.2": 2.82}, "conductivity_over_the_bulk's_if_all_states_had_one_lifetime": 0.62}}, "density_of_states_at_the_chemical_potential_per_eV_and_atom_of_the_conductor": 0.392, "the_bulk's_density_of_states": 0.356, "work_function_eV": 4.75, "excess_energy_eV_per_atom": 0.622, "excess_energy_per_nominal_surface_J_m2": 1.77}, "PBEsol": {"lengths_scaled_by": 0.9958, "ballistic_conductance_along": {"[1-10]": {"in_quanta_of_2e2_over_h_per_nm_of_width": 2.27, "per_area_of_the_cross_section_per_fOhm_m2": 0.356, "the_bulk's_per_fOhm_m2": 0.624, "over_the_bulk's": 0.569, "quanta_with_the_chemical_potential_shifted_by_eV": {"-0.2": 2.33, "-0.1": 2.43, "+0.1": 1.73, "+0.2": 1.44}, "conductivity_over_the_bulk's_if_all_states_had_one_lifetime": 0.269}, "[10-1]": {"in_quanta_of_2e2_over_h_per_nm_of_width": 3.33, "per_area_of_the_cross_section_per_fOhm_m2": 0.523, "the_bulk's_per_fOhm_m2": 0.586, "over_the_bulk's": 0.892, "quanta_with_the_chemical_potential_shifted_by_eV": {"-0.2": 3.48, "-0.1": 3.13, "+0.1": 2.91, "+0.2": 2.44}, "conductivity_over_the_bulk's_if_all_states_had_one_lifetime": 0.544}}, "density_of_states_at_the_chemical_potential_per_eV_and_atom_of_the_conductor": 0.497, "the_bulk's_density_of_states": 0.38, "work_function_eV": 4.74, "excess_energy_eV_per_atom": 0.662, "excess_energy_per_nominal_surface_J_m2": 1.9}, "RPBE": {"lengths_scaled_by": 1.0101, "ballistic_conductance_along": {"[1-10]": {"in_quanta_of_2e2_over_h_per_nm_of_width": 2.2, "per_area_of_the_cross_section_per_fOhm_m2": 0.34, "the_bulk's_per_fOhm_m2": 0.613, "over_the_bulk's": 0.554, "quanta_with_the_chemical_potential_shifted_by_eV": {"-0.2": 2.12, "-0.1": 2.4, "+0.1": 1.77, "+0.2": 1.57}, "conductivity_over_the_bulk's_if_all_states_had_one_lifetime": 0.272}, "[10-1]": {"in_quanta_of_2e2_over_h_per_nm_of_width": 3.37, "per_area_of_the_cross_section_per_fOhm_m2": 0.522, "the_bulk's_per_fOhm_m2": 0.576, "over_the_bulk's": 0.907, "quanta_with_the_chemical_potential_shifted_by_eV": {"-0.2": 3.41, "-0.1": 3.11, "+0.1": 2.97, "+0.2": 2.74}, "conductivity_over_the_bulk's_if_all_states_had_one_lifetime": 0.582}}, "density_of_states_at_the_chemical_potential_per_eV_and_atom_of_the_conductor": 0.489, "the_bulk's_density_of_states": 0.397, "work_function_eV": 4.62, "excess_energy_eV_per_atom": 0.547, "excess_energy_per_nominal_surface_J_m2": 1.52}}, "agreement_on_the_conductance_per_area": {"[1-10]": {"range_across_methods_as_percent_of_their_mean": 5, "it_is": "below the bulk's in every method"}, "[10-1]": {"range_across_methods_as_percent_of_their_mean": 2, "it_is": "below the bulk's in every method"}}, "inside_the_film": {"about": "In r²SCAN. The shares of the conductance along [1-10] weigh each state by its projections on the atoms' spheres, which favour d orbitals.", "layers": 8, "spacings_of_the_top_layers_in_the_bulk_and_here_A": [[0.279, 0.104], [0.93, 1.434], [0.326, -0.336]], "percent_of_the_conductance_by_layer_from_the_top": [["Si", 5.4], ["Si", 5.1], ["Si", 3.0], ["Ti", 36.4], ["Ti", 36.4], ["Si", 3.0], ["Si", 5.1], ["Si", 5.4]]}, "structure_in_r²SCAN": {"repeat_A": [[4.7607, 0.0, 0.0], [1.2005, 4.7372, 0.0]], "currents'_directions": {"[1-10]": [1.0, 0.0, 0.0], "[10-1]": [0.246, 0.969, 0.0]}, "atoms_A": [["Si", 4.099, 4.514, 7.584], ["Si", 4.845, 2.38, 7.688], ["Si", 7.11, 4.34, 9.122], ["Ti", 7.16, 1.881, 8.786], ["Ti", 4.741, 3.872, 10.214], ["Si", 4.791, 1.413, 9.878], ["Si", 7.056, 3.372, 11.312], ["Si", 3.042, 1.239, 11.416]]}, "notes_on_the_results": {"doubts": ["An atom moved by 0.9 Å from the ideal cut, so this has partly rebuilt itself, and may no longer have the named faces or the crystal's packing."]}, "run_times": ["r²SCAN relaxation of a bulk crystal, in VASP, 4 runs (2 to 6 atoms): 14 to 345 s each on 16 vCPUs (AMD EPYC, Intel Xeon).", "r²SCAN bands of a bulk crystal, in VASP (6 atoms): 865 s on 32 vCPUs (AMD EPYC).", "PBEsol relaxation of a bulk crystal, in VASP, 4 runs (2 to 6 atoms): 5 to 232 s each on 16 vCPUs (AMD EPYC, Intel Xeon).", "PBEsol bands of a bulk crystal, in VASP (6 atoms): 338 s on 32 vCPUs (Intel Xeon).", "RPBE relaxation of a bulk crystal, in VASP, 4 runs (2 to 6 atoms): 10 to 154 s each on 16 vCPUs (AMD EPYC, Intel Xeon).", "RPBE bands of a bulk crystal, in VASP (6 atoms): 447 s on 32 vCPUs (AMD EPYC).", "PBEsol relaxation of a film, in VASP, 2 runs (8 atoms): 647 to 726 s each on 16 vCPUs (AMD EPYC).", "r²SCAN relaxation of a film, in VASP (8 atoms): 1,829 s on 16 vCPUs (AMD EPYC).", "r²SCAN single point of a film, in VASP, 2 runs (8 atoms): 404 to 557 s each on 16 vCPUs (AMD EPYC).", "r²SCAN bands of a film, in VASP (8 atoms): 6,318 s on 16 vCPUs (AMD EPYC).", "r²SCAN single point of a bulk crystal, in VASP, 2 runs (2 to 6 atoms): 27 to 905 s each on 16 vCPUs (AMD EPYC).", "PBEsol bands of a film, in VASP (8 atoms): 1,960 s on 16 vCPUs (AMD EPYC).", "PBEsol single point of a bulk crystal, in VASP, 2 runs (2 to 6 atoms): 9 to 405 s each on 16 vCPUs (AMD EPYC, Intel Xeon).", "RPBE bands of a film, in VASP (8 atoms): 2,020 s on 16 vCPUs (AMD EPYC).", "RPBE single point of a bulk crystal, in VASP, 2 runs (2 to 6 atoms): 9 to 542 s each on 16 vCPUs (AMD EPYC, Intel Xeon)."]}